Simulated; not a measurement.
{"formula": "BaRuO3", "space_group": "R-3m", "property": "relaxed structure and ground state", "method": {"name": "rVV10", "program": "VASP 6.6.1", "in_general": "The crystal is relaxed with density functional theory in VASP, a plane-wave PAW code, using rVV10, a nonlocal van der Waals functional, with spin. DFT starts from a learned potential's guess (PET-MAD or PET-OMat) where that lies near the starting structure, and from the starting structure too where the guess goes far. A few collinear magnetic orders are tried wherever a moment survives, and the relaxation keeps the starting symmetry unless such an order lowers it. All this is at 0 K, for perfectly ordered crystals, without zero-point energy, spin–orbit coupling or a Hubbard U. VASP gives the energies, forces and stresses, and our own optimiser moves the atoms and the cell, with the stress corrected for the finite cutoff.", "caveats": ["The ground state's runs didn't search the filling of the open d or f shell, so a state of lower energy, perhaps with a gap, may have been missed."]}, "values": {"volume_Å3_per_atom": 14.21, "density_g_per_cm3": 6.69, "formation_energy_eV_per_atom": -2.03, "band_gap_eV": 0.0, "magnetic_order": "antiferromagnetic", "net_spin_moment_μB_per_formula_unit": 0.0, "largest_atomic_spin_moment_μB": 0.63}, "structure": {"cell": {"a": 5.798, "c": 21.96}, "sites": [["Ba", "3a", 0, 0, 0], ["Ba", "6c", 0, 0, 0.2182], ["Ru", "3b", 0, 0, 0.5], ["Ru", "6c", 0, 0, 0.3831], ["O", "9e", 0.5, 0, 0], ["O", "18h", 0.1571, 0.8429, 0.5591]], "relaxed_in": "rVV10", "starting_structure": "a calculated one from the Materials Project", "before_relaxation": {"space_group": "R-3m", "cell": {"a": 5.795, "c": 21.589}, "sites": [["Ba", "3a", 0, 0, 0], ["Ba", "6c", 0, 0, 0.2179], ["Ru", "3b", 0, 0, 0.5], ["Ru", "6c", 0, 0, 0.3831], ["O", "9e", 0.5, 0, 0], ["O", "18h", 0.156, 0.844, 0.5585]]}}, "notes_on_the_results": {"notes": ["Relaxed BaRuO₃: space group R-3m, 15 atoms in the primitive cell, 14.21 Å³ per atom, 6.69 g/cm³", "Neighbours: Ba1 has 12 O (6 at 2.90 and 6 at 2.95 Å) [BaO₁₂ cuboctahedron]. Ba2 has 12 O (6 at 2.91, 3 at 3.01 and 3 at 3.03 Å) [BaO₁₂ anticuboctahedron]. Ru1 has 6 O at 2.04 Å and 2 Ru at 2.57 Å [RuO₆ octahedron, angles 84 to 96°]. Ru2 has 6 O (3 at 2.00 and 3 at 2.03 Å) and 1 Ru at 2.57 Å [RuO₆ octahedron, angles 85 to 93°]. O1 has 2 Ru at 2.00 Å (180° apart) and 4 Ba (2 at 2.90 and 2 at 3.03 Å). O2 has 2 Ru at 2.03 and 2.04 Å (78° apart) and 4 Ba (2 at 2.91, 1 at 2.95 and 1 at 3.01 Å). The shortest Ba–Ru distance is 3.52 Å.", "Formation energy: −2.030 eV per atom, from bcc Ba (space group Im-3m), hcp Ru (space group P6_3/mmc) and O₂ molecules.", "Magnetism: antiferromagnetic, with no net moment. Spins are opposed in all of the Ru2–Ru2 pairs at 4.00 Å and in all at 5.13 Å. The spins form alternating (001) layers, 2.2 to 5.1 Å apart. The pairs that O bridges at over 140° are Ru–O–Ru at 4.00 Å (180°), all opposed. The moments within atomic spheres, whose radii are about 0.4 of each atom's shortest bond and so grow with it, are Ru2 ±0.63, O2 ±0.06 μB.", "This is the lowest state found from 12 collinear starts. On the structure relaxed from parallel spins, rougher runs with fewer k-points give the states these energies in meV per magnetic atom, by the share of pairs that are opposed: half of Ru1–Ru2 at 2.56 Å and all of Ru2–Ru2 at 3.99 Å, −17.0; all of Ru1–Ru2 at 2.56 Å and none of Ru2–Ru2 at 3.99 Å, −11.5; all of Ru1–Ru2 at 2.56 Å and 1/3 of Ru2–Ru2 at 3.99 Å, −6.2; no moments, 0. The order that ends lowest has all of Ru2–Ru2 at 3.99 Å opposed. With each relaxed and with the full k-points, this state lies 17.6 meV per magnetic atom below the state without moments. The list leaves out further states, from −4.2 up. The atoms that count as magnetic here are 2/3 of the Ru.", "Band gap (rVV10): none, or under 0.05 eV, as the valence and conduction bands touch or nearly do. They are at most 0.03 eV apart, and the search goes no further. The density of states at the Fermi level, averaged over about 0.1 eV, is 0.24 per eV per atom."]}, "run_times": {"this_calculation": ["VASP, rVV10 single point, 17 runs: from 42 s (15 atoms, 25 k-points, spin-polarised, light settings) to 9.9 min (30 atoms, 49 k-points, spin-polarised, light settings) on 32 vCPUs, summing to 65 min.", "The learned potential PET-OMat, finite-difference Hessian to precondition DFT's relaxation, 4 runs (15 atoms): 9 to 12 s each on 4 vCPUs (Intel Xeon), summing to 42 s.", "VASP, rVV10 relaxation, 4 runs (15 atoms, 108 k-points): from 3.5 min (4 steps) to 11 min (spin-polarised, 5 steps) on 32 vCPUs, summing to 28 min.", "VASP, rVV10 single point with band energies (15 atoms, 245 k-points, bands at 328 k-points, spin-polarised): 13 min on 32 vCPUs (AMD EPYC).", "Together these used 56 vCPU-hours."]}}